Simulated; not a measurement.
{"formula": "TlLaI", "space_group": "P-3m1", "property": "refractive index and optical absorption", "method": {"name": "r²SCAN with spin–orbit coupling, by independent particles, with the shift that would give HSE06's gap without the coupling, and without excitons, local fields or phonons", "program": "dft", "known_error": "In our tests it missed 15 measured gaps of compounds of Tl, Pb or Bi by 0.4 eV on average, mostly too low, and eight refractive indices were 4% too high."}, "notes": ["Each transition is smeared by 0.1 eV, which limits how well an onset is placed.", "Local fields would lower the index and the absorption most for light polarised perpendicular to its layers. In our tests on four layered semiconductors, that index less the one within the layers was 0.2 to 0.6 too high, so a large birefringence may be half the real one, and a small one many times too small or of the wrong sign. r²SCAN misplaces the f levels of La, so the transitions from or to them are unreliable.", "In our tests on five halides of Tl or Pb, HSE06's gap with the coupling was 0.4 to 1.0 eV narrower than the measured one.", "The remaining notes are on the crystal's structure and ground state.", "With spin–orbit coupling a gap in r²SCAN+rVV10 is usually too narrow, so it needn't be nearer the real one than the gap without."], "caution": "The crystal's structure or ground state is in some doubt; see the notes after the results.", "values": {"refractive_index_at_long_wavelengths": 3.56, "electronic_permittivity": 12.6, "refractive_index_at_589_nm": 3.57, "refractive_index_at_589_nm_by_polarisation": {"across c": 3.68, "along c": 3.35}, "birefringence_at_long_wavelengths": 0.471, "birefringence_at_589_nm": 0.328, "abbe_number": null, "onset_of_direct_absorption_at_1_per_μm_eV": 0.96, "onset_above_band_gap_eV": 0.54, "onset_of_direct_absorption_at_10_per_μm_eV": 1.4, "direct_absorption_at_589_nm_per_μm": 35, "efficiency_of_an_ideal_solar_cell_0.5_μm_thick_by_direct_absorption_percent": 7.4}, "structure": {"cell": {"a": 4.709, "c": 11.516}, "sites": [["Tl", "2d", "1/3", "2/3", 0.0482], ["La", "2c", 0, 0, 0.1919], ["I", "2d", "1/3", "2/3", 0.6414]], "relaxed_in": "r²SCAN+rVV10", "starting_structure": "a calculated one from the Alexandria database"}, "ground_state": {"method": "r²SCAN+rVV10", "program": "dft", "energy_above_hull_meV_per_atom": 0, "magnetic_order": "none"}, "notes_on_the_results": {"notes": ["Every transition is moved up by 0.28 eV, which without the coupling would make the least direct gap 1.20 eV, as in HSE06. The coupling narrows r²SCAN's least direct gap by 0.31 eV, to 0.62 eV, which the shift makes 0.89 eV. It narrows r²SCAN's band gap by 0.11 eV, and the same change turns the 0.52 eV in HSE06 into 0.41 eV.", "Some polarisation reaches 1 per μm at 0.93 eV, and at 1.36 eV all of them do, a spread of 0.42 eV. By axis, it is first reached at 0.93 eV across c and 1.36 eV along c.", "Up to 8 eV, the mean ε₂, smoothed by 0.1 eV, has peaks of 14 at 1.7 eV and 14 at 2.3 eV.", "Light of 589 nm lies above the direct gap, so the index there is the real part of a complex one, which we haven't tested and which can change fast with the wavelength. The mean index doesn't rise from 656 nm to 486, where it is 3.61 and 2.93, so it has no Abbe number.", "Sunlight (AM1.5G) offers 66.9 mA/cm² above the band gap of 0.41 eV, of which a film 500 nm thick on a mirror, with no reflection at its front, absorbs 50.1 by direct transitions. With only the radiative loss of a perfect absorber with that gap, a film's efficiency would be 7.4%. With so indirect a gap a real film also absorbs with a phonon's help, as silicon does, and could be far more efficient.", "Without the coupling, by the same functional and shift, absorption would reach 1 per μm at 1.26 eV, which is 0.74 eV above its band gap of 0.52 eV; the spread between polarisations would be 0.23 eV; at 589 nm the absorption would be 61 per μm and the index 3.70; a film's efficiency would be 8.5%.", "The remaining notes are on the crystal's structure and ground state.", "In r²SCAN+rVV10, a gap as narrow as this crystal's is often half the real one, or less."]}, "run_times": {"this_property": ["r²SCAN single point, 2 runs (6 atoms): 6 s (50 k-points) and 12 s (243 k-points) on 4 vCPUs (Intel Xeon).", "r²SCAN single point with band energies, 2 runs (6 atoms, 144 k-points): 8 s (bands at 8 k-points) and 14 s (bands at 71 k-points) on 4 vCPUs (Intel Xeon).", "HSE06 single point (6 atoms, 72 k-points): 18 s on 16 vCPUs (Intel Xeon).", "r²SCAN+SOC single point with band energies (6 atoms, 72 k-points, with a search for the band edges over many further k-points): 11 s on 16 vCPUs (Intel Xeon).", "r²SCAN+SOC ground state and band symmetries (6 atoms, 144 k-points): 43 s on 16 vCPUs (Intel Xeon).", "r²SCAN+SOC single point with independent-particle optics (6 atoms, 243 k-points, 6,561-point k-mesh for the optics, 206 bands): 12 min on 16 vCPUs (Intel Xeon).", "r²SCAN single point with independent-particle optics (6 atoms, 243 k-points, 6,561-point k-mesh for the optics, 103 bands): 71 s on 16 vCPUs (Intel Xeon).", "r²SCAN single point with independent-particle optics (6 atoms, 144 k-points, 103 bands, k·p interpolation between the k-points): 47 s on 4 vCPUs (Intel Xeon).", "Together these used 3.8 vCPU-hours."]}}